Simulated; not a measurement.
{"formula": "C32H26CrN6S8", "space_group": "P-1", "property": "magnetic ground state among collinear orders", "method": {"name": "r²SCAN+rVV10", "program": "dft", "known_error": "On insulators without a U in our tests, it told rightly whether a magnet has a net moment or is an antiferromagnet in 124 of 135, missed measured ordered moments by 0.4 μB on average, and gave an order to 9 of 22 that really have none. Its competing phases and elements may have used any of our builds. Put on one zero, their energies agreed within 0.13 meV per atom in nine of ten, but about one magnetic run in fifty ended in another state."}, "notes": ["The moments are spins alone, and a site's is that within a sphere whose radius is about 0.4 of its atom's shortest bond.", "A label such as C14 counts that element's sites, in the structure's order.", "Without a U, the gap in r²SCAN+rVV10 of a compound with moments on an open d shell can be several times too narrow."], "caution": "Some of these results are doubtful; see the notes after them.", "structure": {"cell": {"a": 8.138, "b": 10.151, "c": 10.911, "alpha": 90.84, "beta": 90.72, "gamma": 74.12}, "sites": [["N", "2i", 0.0936, 0.1081, 0.8849], ["N", "2i", 0.165, 0.8176, 0.935], ["N", "2i", 0.1723, 0.0135, 0.1248], ["H", "2i", 0.0304, 0.2772, 0.0647], ["H", "2i", 0.0775, 0.1814, 0.3141], ["H", "2i", 0.0831, 0.3501, 0.3501], ["H", "2i", 0.0494, 0.9744, 0.632], ["H", "2i", 0.1318, 0.2244, 0.4646], ["H", "2i", 0.1531, 0.4952, 0.8677], ["H", "2i", 0.1383, 0.4664, 0.1883], ["H", "2i", 0.2048, 0.9969, 0.5273], ["H", "2i", 0.2596, 0.9645, 0.6825], ["H", "2i", 0.2484, 0.6659, 0.2238], ["H", "2i", 0.3337, 0.241, 0.1256], ["H", "2i", 0.3719, 0.8965, 0.9298], ["H", "2i", 0.4453, 0.3506, 0.8066], ["Cr", "1a", 0, 0, 0], ["C", "2i", 0.0497, 0.2607, 0.385], ["C", "2i", 0.1042, 0.7061, 0.9174], ["C", "2i", 0.1049, 0.1879, 0.8104], ["C", "2i", 0.1343, 0.7041, 0.581], ["C", "2i", 0.1837, 0.9397, 0.607], ["C", "2i", 0.2059, 0.5816, 0.8808], ["C", "2i", 0.2354, 0.7903, 0.579], ["C", "2i", 0.2855, 0.9904, 0.1971], ["C", "2i", 0.2733, 0.4546, 0.175], ["C", "2i", 0.3287, 0.8053, 0.9155], ["C", "2i", 0.3362, 0.5698, 0.1949], ["C", "2i", 0.3811, 0.5646, 0.8597], ["C", "2i", 0.3804, 0.3306, 0.1398], ["C", "2i", 0.4311, 0.5543, 0.5166], ["C", "2i", 0.4444, 0.6813, 0.8781], ["C", "2i", 0.4942, 0.4389, 0.8221], ["S", "2i", 0.1232, 0.2948, 0.7078], ["S", "2i", 0.2302, 0.5356, 0.5392], ["S", "2i", 0.4391, 0.9617, 0.2955], ["S", "2i", 0.4469, 0.7183, 0.5382]], "relaxed_in": "r²SCAN+rVV10", "starting_structure": "a measured one from the Crystallography Open Database"}, "values": {"magnetic_order": "ferromagnetic", "kind_of_order_is_decided_in_this_method": false, "net_moment_μB_per_formula_unit": 2.0, "magnetisation_T": 0.027, "site_moments_μB": {"Cr": 2.25, "C14": -0.05, "S2": -0.04, "S4": -0.05}, "list_of_orders": [{"order": "parallel spins", "energy_meV_per_magnetic_atom": 0}, {"order": "spins opposed in none of the Cr–Cr pairs at 8.14 Å, all at 10.15 Å and all at 10.91 Å", "energy_meV_per_magnetic_atom": 0.4}, {"order": "spins opposed in all of the Cr–Cr pairs at 8.14 Å, none at 10.15 Å and all at 10.91 Å", "energy_meV_per_magnetic_atom": 1.6}, {"order": "spins opposed in all of the Cr–Cr pairs at 8.14 Å, all at 10.15 Å and none at 10.91 Å", "energy_meV_per_magnetic_atom": 2.0}]}, "ground_state": {"method": "r²SCAN+rVV10", "program": "dft", "energy_above_hull_meV_per_atom": 215}, "notes_on_the_results": {"notes": ["By their coarse meshes of k-points, the list's energies can be several meV off.", "The magnetic order is undecided, since the lowest states are too close to rank with confidence. One of them has opposed spins and no net moment, and the values are for another.", "This is the lowest state found from nine collinear starts. The list's distances and energies, per Cr, are from rougher runs with fewer k-points, on the structure relaxed from parallel spins. With the two compared states relaxed and with the full k-points, the best other state lies 0.2 meV per Cr higher. In the rougher runs, an opposed order at +2.0 meV per Cr has a gap in r²SCAN+rVV10 that is 0.06 eV wider than parallel spins'. The list leaves out further states, from +106 up.", "Removing the spin costs 2.4 eV with no atom moved, so that wasn't relaxed."]}}